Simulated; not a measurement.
{"material": "amorphous Hf₅₁Ti₄₉ oxide", "family": "amorphous high-κ oxides", "design": {"base": "Hf", "second": "Ti", "second_percent": 49, "third": null, "third_percent": 0, "fourth": null, "fourth_percent": 0, "nitrogen": 0}, "nominal_atomic_percent": {"Hf": 17.0, "O": 66.67, "Ti": 16.33}, "method": "One cell of this glass, which learned potentials quenched from the melt and DFT then relaxed. One cell's values scatter about the glass's. Springs kept the hot anions from pairing. So fast a quench leaves more disorder than a real glass has, and the composition may really crystallise or unmix. VASP then calculated the cells in r²SCAN+rVV10 at one k-point, without spin. A cell counts as relaxed if no force is over 0.15 eV/Å. A learned potential proposes how the ions follow a strain or a field, and directions in which it slides are pinned. That can leave one cell's modulus a fifth too high. The moduli are Voigt's averages, an upper bound. Neighbours are counted within 1.32 times the cation's usual distance to its three nearest anions, and their means are over the cations. The mean bond length averages each kind of bond's median. The formation energy is from the elements' crystals and molecules, whose runs had their own cutoff and k-meshes, with no correction. The electrons' responses are plain r²SCAN's. The spectrum is of independent electrons on a finer mesh, with the empty bands raised by HSE06's shift. Tauc's line is fitted where α is 30,000 to 200,000 per cm, and no gap is given where it ends well below the cells' lowest transitions. The index is at 633 nm, from ε∞ in a finite field, with that spectrum's dispersion.", "check_against_measurements": {"summary": "Against measurements on dense films and bulk glasses of oxides and oxynitrides, this method's mean error, and its root-mean-square error in a change, were: density 1% low and 5% (45 cases); Young's modulus 18% low and 21% (29 cases); index 1% high and 3% (34 cases); dielectric constant κ 3% low and 37% (76 cases); Tauc gap 13% low and 23% (31 cases, and 1 with no value). Over amorphous materials of all sorts, they were 1% high and 2% for 50 bond lengths, and 1% high and 13% for 53 coordination numbers. No formation energy or thermal conductivity was compared.", "properties": {"density": {"bar": "met", "least_change_taken_as_resolved": "12%"}, "Young's modulus": {"bar": "missed, with an error in a change of 21% (23% among films), against a bar of 11% and 64% for predicting no change", "least_change_taken_as_resolved": "26%"}, "refractive index": {"bar": "missed, with an error in a change of 4.1% among films, against a bar of 3.5% and 19% for predicting no change", "least_change_taken_as_resolved": "7%"}, "dielectric constant κ": {"bar": "missed, with an error in a change of 37% (45% among films), against a bar of 15% and 90% for predicting no change", "least_change_taken_as_resolved": "57%"}, "Tauc gap": {"bar": "missed, with an error in a change of 23%, against a bar of 9% and 39% for predicting no change", "least_change_taken_as_resolved": "26%"}, "mean bond length": {"bar": "missed, with an error in a change of 2.7% among films, against a bar of 2% and 22% for predicting no change", "least_change_taken_as_resolved": "4%"}, "mean coordination number": {"bar": "missed, with an error in a change of 13% (15% among films), against a bar of 10% and 69% for predicting no change", "least_change_taken_as_resolved": "17%"}}}, "atoms_in_the_cell": {"Hf": 17, "O": 66, "Ti": 16}, "density_g_per_cm3": 7.189, "mean_coordination": 6.242, "mean_bond_length_angstrom": 2.05, "formation_energy_ev_per_atom": -3.508, "static_dielectric_constant": 27.897, "refractive_index": 2.296, "tauc_gap_ev": 4.14, "electronic_dielectric_constant": 5.029, "hse06_gap_between_levels_at_gamma_ev": 4.195, "failures": ["It gave no elastic constants. They came out unstable, which this method's noise can cause."], "structure_from_the_learned_potential": {"cubic_cell_side_angstrom": 10.416, "positions_angstrom": {"Hf": [[0.789, 6.166, 10.388], [6.044, 3.713, 9.405], [4.415, 0.128, 4.889], [6.098, 8.491, 7.359], [6.817, 1.185, 2.718], [9.116, 3.179, 4.503], [3.246, 7.513, 4.08], [5.728, 5.163, 6.183], [8.386, 8.425, 1.64], [3.807, 6.013, 0.488], [4.179, 3.95, 3.618], [8.938, 3.596, 0.794], [3.011, 7.786, 7.76], [1.64, 3.058, 9.076], [3.101, 0.761, 1.648], [7.841, 0.684, 9.782], [4.115, 0.859, 8.924]], "O": [[5.709, 1.709, 9.759], [6.119, 4.812, 4.194], [9.517, 7.825, 5.31], [6.22, 1.28, 4.874], [4.864, 0.32, 2.827], [9.805, 10.031, 6.51], [0.078, 4.896, 1.639], [6.853, 0.156, 7.93], [1.401, 9.091, 7.732], [4.756, 5.253, 2.111], [1.697, 6.884, 6.376], [2.113, 6.775, 1.636], [6.002, 9.215, 5.533], [8.096, 2.804, 9.246], [2.636, 1.535, 10.177], [9.737, 0.692, 8.81], [7.513, 6.772, 2.924], [2.236, 4.477, 0.311], [2.11, 4.746, 3.254], [4.848, 6.828, 7.246], [6.272, 3.233, 7.343], [1.934, 3.933, 6.078], [6.714, 9.911, 0.99], [5.059, 8.048, 3.239], [5.059, 7.577, 0.547], [10.164, 7.482, 9.194], [1.22, 9.265, 0.219], [0.135, 2.732, 2.945], [4.146, 10.098, 0.275], [6.996, 4.4, 0.651], [4.656, 5.026, 9.477], [3.112, 2.695, 2.237], [6.978, 6.854, 5.698], [10.109, 5.218, 4.569], [7.801, 7.966, 8.075], [9.515, 5.723, 7.198], [1.222, 7.575, 3.838], [3.353, 8.854, 5.513], [7.395, 9.372, 3.281], [7.947, 4.4, 5.78], [4.561, 1.021, 6.805], [8.058, 1.722, 1.125], [2.584, 7.073, 9.531], [8.285, 4.003, 2.776], [4.064, 5.914, 4.821], [8.951, 9.486, 10.392], [5.765, 2.87, 2.691], [7.2, 5.223, 8.278], [1.094, 10.047, 4.625], [2.946, 9.151, 2.49], [3.147, 1.646, 4.711], [9.466, 5.079, 9.812], [10.192, 7.344, 1.587], [8.576, 1.358, 3.752], [4.366, 9.247, 8.231], [1.474, 5.092, 8.501], [9.856, 9.524, 2.68], [1.684, 1.528, 7.489], [8.412, 2.103, 6.534], [0.162, 1.946, 5.228], [4.469, 3.62, 5.664], [0.365, 2.752, 0.268], [3.596, 2.868, 8.258], [10.29, 3.284, 7.737], [1.22, 0.603, 2.13], [7.719, 7.088, 0.26]], "Ti": [[1.421, 3.393, 1.787], [6.567, 1.515, 6.641], [5.095, 9.066, 1.446], [0.966, 5.237, 6.813], [0.111, 9.347, 9.244], [0.747, 5.924, 3.057], [8.803, 6.244, 5.601], [10.277, 1.323, 6.991], [8.37, 6.597, 9.14], [6.643, 8.02, 4.137], [3.098, 2.535, 6.37], [1.098, 8.796, 2.04], [8.498, 3.834, 7.645], [0.047, 0.753, 3.569], [6.713, 5.012, 2.498], [0.588, 8.845, 5.864]]}}, "structure_relaxed_by_dft": {"cubic_cell_side_angstrom": 10.39, "positions_angstrom": {"Hf": [[0.797, 6.155, 10.366], [6.02, 3.687, 9.384], [4.381, 0.101, 4.862], [6.076, 8.459, 7.338], [6.804, 1.177, 2.705], [9.087, 3.19, 4.505], [3.257, 7.444, 3.994], [5.682, 5.153, 6.166], [8.385, 8.413, 1.649], [3.8, 6.001, 0.478], [4.172, 3.923, 3.608], [8.92, 3.584, 0.804], [2.992, 7.758, 7.717], [1.641, 3.046, 9.039], [3.101, 0.754, 1.622], [7.82, 0.681, 9.757], [4.121, 0.836, 8.89]], "O": [[5.71, 1.686, 9.755], [6.101, 4.824, 4.185], [9.455, 7.812, 5.256], [6.195, 1.265, 4.841], [4.856, 0.325, 2.795], [9.755, 10.02, 6.424], [0.086, 4.888, 1.64], [6.811, 0.154, 7.908], [1.38, 9.086, 7.695], [4.727, 5.257, 2.124], [1.635, 6.87, 6.389], [2.137, 6.763, 1.67], [5.984, 9.209, 5.52], [8.081, 2.798, 9.227], [2.638, 1.524, 10.139], [9.715, 0.678, 8.765], [7.538, 6.765, 2.972], [2.23, 4.467, 0.322], [2.117, 4.731, 3.265], [4.82, 6.801, 7.253], [6.257, 3.22, 7.331], [1.948, 3.932, 6.072], [6.717, 9.884, 0.943], [5.072, 8.033, 3.228], [5.07, 7.55, 0.531], [10.145, 7.466, 9.182], [1.241, 9.248, 0.244], [0.109, 2.747, 2.931], [4.153, 10.052, 0.256], [6.974, 4.379, 0.661], [4.633, 5.003, 9.445], [3.117, 2.689, 2.213], [6.935, 6.859, 5.734], [10.095, 5.193, 4.593], [7.767, 7.963, 8.107], [9.457, 5.729, 7.198], [1.214, 7.553, 3.845], [3.35, 8.773, 5.464], [7.355, 9.378, 3.251], [7.905, 4.4, 5.776], [4.532, 1.001, 6.763], [8.057, 1.713, 1.128], [2.573, 7.05, 9.507], [8.266, 4.014, 2.783], [4.059, 5.892, 4.85], [8.948, 9.468, 10.369], [5.764, 2.879, 2.689], [7.181, 5.199, 8.296], [1.105, 10.013, 4.588], [2.946, 9.137, 2.489], [3.135, 1.64, 4.671], [9.451, 5.062, 9.782], [10.184, 7.33, 1.592], [8.551, 1.372, 3.748], [4.338, 9.219, 8.19], [1.46, 5.072, 8.488], [9.832, 9.522, 2.67], [1.667, 1.533, 7.457], [8.388, 2.103, 6.514], [0.175, 1.956, 5.2], [4.466, 3.585, 5.644], [0.368, 2.743, 0.254], [3.602, 2.84, 8.235], [10.261, 3.293, 7.688], [1.227, 0.647, 2.139], [7.718, 7.048, 0.307]], "Ti": [[1.422, 3.37, 1.776], [6.55, 1.507, 6.607], [5.109, 9.04, 1.426], [0.938, 5.206, 6.798], [0.128, 9.322, 9.238], [0.743, 5.898, 3.067], [8.756, 6.231, 5.59], [10.229, 1.309, 6.963], [8.35, 6.583, 9.139], [6.646, 8.019, 4.146], [3.086, 2.506, 6.339], [1.096, 8.787, 2.063], [8.468, 3.845, 7.643], [0.044, 0.786, 3.566], [6.697, 5.008, 2.492], [0.578, 8.809, 5.814]]}}, "run_times": ["melt and quench on the learned potential PET-MAD-S 1.6 (with VASP's single points, to correct its pressure), 4 runs (99 atoms): 5,381 to 6,825 s each on 4 vCPUs (AMD EPYC, Intel Xeon).", "r²SCAN+rVV10 relaxation in VASP, 6 runs (99 to 102 atoms): 677 to 2,479 s each on 16 vCPUs (AMD EPYC).", "r²SCAN response to a field in VASP, 4 runs (99 to 102 atoms): 1,191 to 2,645 s each on 16 vCPUs (AMD EPYC, Intel Xeon).", "r²SCAN+rVV10 force constants in VASP, 4 runs (99 to 102 atoms): 736 to 1,477 s each on 16 vCPUs (AMD EPYC, Intel Xeon).", "r²SCAN+rVV10 elastic constants in VASP, 5 runs (99 to 102 atoms): 1,057 to 3,482 s each on 16 vCPUs (AMD EPYC, Intel Xeon).", "HSE06 levels in VASP, 4 runs (99 to 102 atoms): 212 to 363 s each on 16 vCPUs (AMD EPYC, Intel Xeon).", "r²SCAN optical spectrum in VASP, 4 runs (99 to 102 atoms): 498 to 847 s each on 16 vCPUs (AMD EPYC, Intel Xeon).", "r²SCAN+rVV10 elastic constants in VASP, with no result: 1,306 s on 16 vCPUs (AMD EPYC).", "melt and quench on the learned potential PET-MAD-S 1.6, 2 runs (102 atoms): 5,713 to 10,326 s each on 4 vCPUs (Intel Xeon)."]}